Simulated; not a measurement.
{"formula": "ScCoRhIn", "space_group": "F-43m", "property": "relaxed structure and formation energy", "method": {"name": "r²SCAN", "program": "dft", "known_error": "On magnetic metals in our tests, it missed measured formation enthalpies by 0.08 eV per atom and volumes by 2% on average. Its competing phases and elements may have used any of our builds. Put on one zero, their energies agreed within 0.13 meV per atom in nine of ten, but about one magnetic run in fifty ended in another state."}, "notes": ["A learned potential took the relaxation's first steps, and DFT finished it. No distortion of lower symmetry was looked for, except any that an order of spins or orbitals brings, so the crystal may be unstable against one.", "The hull is built from a list of measured and predicted phases of these elements, in the same method. Most of those were relaxed by a learned potential and then loosely by DFT, which in a few left the potential's cell as it was.", "In our tests the cohesive energies of 22 transition metals missed by 0.4 eV per atom on average, and a compound carries its elements' errors in proportion.", "The states at the Fermi level are averaged over about 0.1 eV.", "Our list of phases has no other structure of this formula, so none was compared.", "r²SCAN puts the magnetic metals Cr, Fe and Co too low in energy beside many of their compounds, so one that has been made can seem unstable, most of all where that element is among its competing phases. In our tests, the formation energies of CoSb, Co₂P, Zr₂Co, HfCo₂, FeGe, FeSi and Cr₃Si lay about 0.1 to 0.2 eV per atom above measured ones, but those of Pt's alloys with Cr or Fe (CrPt₃, FePt, FePt₃ and Fe₃Pt) lay about as far below.", "r²SCAN can give a metal moments that are too large, or that the real one lacks, and can choose the wrong order."], "caution": "Some of these results are doubtful; see the notes after them.", "values": {"formation_energy_eV_per_atom": -0.552, "energy_above_hull_meV_per_atom": 69, "cohesive_energy_eV_per_atom": 4.7, "band_gap_eV": 0.0, "states_at_fermi_level_per_eV_per_atom": 0.33, "unenhanced_sommerfeld_coefficient_mJ_per_K2_per_mol_of_atoms": 0.77, "density_g_per_cm3": 8.38, "volume_Å3_per_atom": 15.93, "magnetic_order": "antiferromagnetic", "kind_of_order_is_decided_in_this_method": true, "net_moment_μB_per_formula_unit": 0.0, "dimensions_of_bonding": 3, "is_polar": false, "nearest_neighbours_Å": {"Co–In": 2.75, "Sc–Co": 2.75, "Sc–Rh": 2.75}, "neighbours": {"Sc": "4 Co at 2.75 Å, 4 Rh at 2.75 Å and 6 In at 3.17 Å", "Co": "4 In at 2.75 Å, 4 Sc at 2.75 Å and 6 Rh at 3.17 Å", "Rh": "4 Sc at 2.75 Å, 4 In at 2.75 Å and 6 Co at 3.17 Å", "In": "4 Co at 2.75 Å, 4 Rh at 2.75 Å and 6 Sc at 3.17 Å"}, "lowest_mixture_of_other_formulas": [{"formula": "ScRh2In", "space_group": "Fm-3m", "share_of_atoms": 0.333, "formation_energy_eV_per_atom": -0.926, "structure_is_from": "the Materials Project"}, {"formula": "Co", "share_of_atoms": 0.25}, {"formula": "Sc5Rh2In4", "space_group": "Pbam", "share_of_atoms": 0.229, "formation_energy_eV_per_atom": -0.769, "structure_is_from": "the Materials Project"}, {"formula": "Sc3Rh2In4", "space_group": "P-6", "share_of_atoms": 0.188, "formation_energy_eV_per_atom": -0.726, "structure_is_by_analogy": true}], "energy_above_that_mixture_meV_per_atom": 69}, "structure": {"cell": {"a": 6.341}, "sites": [["Sc", "4a", 0, 0, 0], ["Co", "4c", 0.25, 0.25, 0.25], ["Rh", "4d", 0.75, 0.75, 0.75], ["In", "4b", 0.5, 0.5, 0.5]], "relaxed_in": "r²SCAN", "before_relaxation": {"source": "a calculated one from the Open Quantum Materials Database", "space_group": "F-43m", "cell": {"a": 6.353}, "sites": [["Sc", "4a", 0, 0, 0], ["Co", "4c", 0.25, 0.25, 0.25], ["Rh", "4d", 0.75, 0.75, 0.75], ["In", "4b", 0.5, 0.5, 0.5]]}}, "notes_on_the_results": {"notes": ["The formation energy is relative to hcp Sc (ferromagnetic in r²SCAN, unlike the real metal; the moments lower that metal by about 40 meV per Sc atom), ferromagnetic fcc Co (lower in r²SCAN than its usual form), fcc Rh and tetragonal In.", "In its magnetic order, a distortion strains the crystal by up to 1.0%, which is averaged out in the structure that is given."]}, "run_times": {"relaxation_and_ground_state": ["The learned potential PET-OMat, first guess at the structure, which DFT may not use (4 atoms): 8 s on 4 vCPUs (AMD EPYC).", "r²SCAN single point, 7 runs: from 3 s (4 atoms, 9×9×9 k-mesh, light settings) to 54 s (8 atoms, 720 k-points, spin-polarised) on 4 vCPUs (AMD EPYC), summing to 1.7 min.", "r²SCAN single point, 3 runs (16 atoms, spin-polarised): from 12 s (216 k-points, light settings) to 29 s (392 k-points) on 16 vCPUs (AMD EPYC), summing to 62 s.", "r²SCAN relaxation (4 atoms, 9×9×9 k-mesh, spin-polarised, 5 steps): 17 s on 4 vCPUs (AMD EPYC).", "r²SCAN relaxation, 3 runs (spin-polarised): from 15 s (4 atoms, 15×15×15 k-mesh, 5 steps) to 27 s (16 atoms, 147 k-points, 4 steps) on 16 vCPUs (AMD EPYC), summing to 64 s.", "r²SCAN single point with band energies (16 atoms, 392 k-points, bands at 100 k-points, spin-polarised): 51 s on 16 vCPUs (AMD EPYC).", "Together these used 56 vCPU-minutes."]}}